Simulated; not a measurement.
{"formula": "BaAg2Ga3", "space_group": "Cmcm", "property": "orbital make-up of the electronic states", "method": {"name": "r²SCAN, with Löwdin's projections of the states", "program": "our DFT code", "known_error": "In our tests on 61 crystals, our DFT code and VASP agreed within 0.05 eV on a centre and 1 point on a share nine times in ten, but another choice of orbitals often changes a share by 10 to 60% of itself, and typically moves a centre by 0.1 eV, or by 0.3 for an early metal's d and 0.7 for a metal's p."}, "notes": ["Our DFT code projects the states on free atoms' orbitals, made orthogonal by Löwdin's method, and our own script averages over energy, so counts and shares are approximate.", "A shell's centre is the mean energy of the middle 80% of its filled states, over all its element's atoms, and its marks are the means around their 10% and 90% points. Its count includes its share of the bonds, so a formally empty shell has one too.", "Energies are from the Fermi level, and states are counted down to −12 eV, or −17 for Ba 5p, Ga 4s and Ga 4p. A shell may have gaps between its marks, so its centre is a mean and needn't be a level. Weight in a distant band can pull a mark far out, and the centre too.", "Densities of states are of both spins, and are converged to about 5%, except beside narrow peaks and in dips. Those at the Fermi level are averaged over about 0.1 eV, so beside a steep edge they take in its tail.", "The rest of the states lies in shells that aren't named, such as most elements' outer s, or in no orbital, as between the atoms. Most metals' empty p shells aren't projected on, so their neighbours' counts and shares take in part of that weight.", "The empty d shell of Ba is projected on for the shares, and not for the counts.", "The d shell of Ba is wide enough to take in part of the neighbours' states, so its weight at the Fermi level can be too high.", "These states are calculated without spin–orbit coupling, which would split Ba 5p."], "values": {"filled_shells": {"Ba 5p": {"electrons_per_atom": 5.9, "centre_eV": -14.1, "lower_mark_eV": -14.3, "upper_mark_eV": -13.5}, "Ag 4d": {"electrons_per_atom": 9.7, "centre_eV": -5.46, "lower_mark_eV": -6.6, "upper_mark_eV": -4.3}, "Ga 4s": {"electrons_per_atom": 1.3, "centre_eV": -6.57, "lower_mark_eV": -9.0, "upper_mark_eV": -2.3}, "Ga 4p": {"electrons_per_atom": 2.5, "centre_eV": -3.0, "lower_mark_eV": -7.7, "upper_mark_eV": -0.6}}, "states_at_the_fermi_level_per_eV_per_atom": 0.26, "mean_states_per_eV_per_atom_in_ranges_from_the_fermi_level": {"−1.5 to 0 eV": 0.38, "−0.3 to 0 eV": 0.21, "0 to 0.3 eV": 0.38, "0 to 1.5 eV": 0.41}, "shares_at_the_fermi_level_percent": {"Ga 4p": 51, "Ba 5d": 26, "Ga 4s": 10, "Ag 4d": 7, "the rest": 7}, "states_at_the_fermi_level_per_eV_per_atom_of_its_element": {"Ba 5d": 0.4, "Ag 4d": 0.051, "Ga 4s": 0.049, "Ga 4p": 0.26}}, "structure": {"cell": {"a": 10.878, "b": 8.607, "c": 5.614}, "sites": [["Ba", "4c", 0, 0.1703, 0.25], ["Ag", "8e", 0.289, 0, 0], ["Ga", "4c", 0, 0.5818, 0.25], ["Ga", "8g", 0.1847, 0.7752, 0.25]], "relaxed_in": "r²SCAN", "starting_structure": "a calculated one from the Alexandria database"}, "ground_state": {"method": "r²SCAN", "program": "our DFT code", "energy_above_hull_meV_per_atom": 64, "magnetic_order": "none"}, "notes_on_the_results": {"notes": ["Within 1.5 eV of the Fermi level the density of states, per eV and atom and averaged over about 0.1 eV, is highest (0.59) at +1.30 eV. Within 1.5 eV of the Fermi level it is lowest (0.20) at −0.15 eV."]}, "run_times": {"this_property": ["Our DFT code, r²SCAN single point with density of states, 2 runs (12 atoms, 252 k-points, 1,200-point k-mesh for the density of states): 33 to 37 s each on 16 vCPUs (AMD EPYC).", "Of these, the runs added for the analysis of the shells (methods run: r²SCAN) used 8.8 vCPU-minutes.", "Of these, the runs added for the analysis of the Fermi level (methods run: r²SCAN) used 9.9 vCPU-minutes.", "A calculation may also rest on runs that weren't added for it."]}}